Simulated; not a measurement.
{"formula": "BaCaCuF6", "space_group": "Imma", "property": "a calculation that gave no result", "of": {"calculation": "magnetocrystalline anisotropy", "settings": {"functional": "r2SCAN", "self-consistent": true}}, "method": {"name": "magnetocrystalline anisotropy, for the crystal as relaxed in r²SCAN+U (U = 3 eV on Cu)", "program": "dft"}, "notes": ["The remaining notes are on the crystal's structure and ground state.", "In our tests on five chlorides and bromides, the gap in r²SCAN with a U was up to 1.5 eV too narrow. We have tested no fluoride, whose gap may be several eV too narrow.", "r²SCAN+U can choose the wrong magnetic order, or give one to a crystal that really has none."], "structure": {"cell": {"a": 7.216, "b": 7.332, "c": 9.971}, "sites": [["Ba", "4e", 0, 0.25, 0.664], ["Ca", "4c", 0.25, 0.25, 0.25], ["Cu", "4a", 0, 0, 0], ["F", "4e", 0, 0.25, 0.1133], ["F", "4e", 0, 0.25, 0.3916], ["F", "16j", 0.1896, 0.0507, 0.8679]], "relaxed_in": "r²SCAN+U (U = 3 eV on Cu)", "starting_structure": "a calculated one from the Alexandria database"}, "ground_state": {"method": "r²SCAN+U", "program": "dft", "energy_above_hull_meV_per_atom": 64, "magnetic_order": "antiferromagnetic"}, "notes_on_the_results": {"notes": ["The anisotropy is not settled, since in a self-consistent run the spins cant by 28°, so that the order is no longer collinear. The finest k-mesh has 48 points, with a smearing of 0.05 eV."]}, "run_times": {"this_calculation": ["r²SCAN single point with force-theorem magnetic anisotropy, stopped by an error (18 atoms, 48 k-points, spin-polarised): 30 s on 16 vCPUs (AMD EPYC).", "r²SCAN single point (18 atoms, 48 k-points, spin-polarised): 47 s on 4 vCPUs (AMD EPYC).", "pymatgen, Ewald sums of magnetic dipoles: 2 s on 4 vCPUs (AMD EPYC).", "r²SCAN+SOC single point, 5 runs (18 atoms, 48 k-points): 53 s to 14 min each on 16 vCPUs (AMD EPYC), summing to 18 min.", "Together these used 4.9 vCPU-hours."]}}